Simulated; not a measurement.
{"property": "the formation energy and dipole of a step, from a vicinal face", "crystal": "fcc Rh", "terrace": "(110)", "step": "the step along [1-12]", "vicinal_face": "(5 3 -1)", "PBEsol_sizes_ang": {"terraces' width": 4.36, "step's period": 4.62, "step's height": 1.33}, "series": ["The step along [1-12] on Rh(110), by the terraces' width", "The step along [1-12] between (110) terraces, on the (5 3 -1) faces of fcc crystals, by the crystal"], "method": "Plane-wave PAW DFT in VASP 6.6.1, in r²SCAN+rVV10, PBEsol, RPBE and LDA, with the dataset Rh (made for PBE), a cutoff of 400 eV and 0.3 eV of first-order Methfessel–Paxton smearing, from which the energies are extrapolated to none. In rVV10, b is 11.95. PBEsol relaxed the atoms, keeping their symmetry, until no force passed 0.009 eV/Å, with rough real-space projectors and 35 k-points in the whole zone. Each method's energy is a single point on that structure, stretched to the method's own bulk lattice, on 187 k-points in PBEsol and as dense a mesh in the others. Each slab's energy includes a small correction for the truncation of its Ewald sum. The runs have no spin. There is no spin–orbit, zero-point or thermal term. No reconstruction was tried, though some real faces and edges have one.", "definitions": "A vicinal face is a regular staircase of terraces and steps, each one layer high. The step's energy is the face's energy less that of its terraces, for each period or length of step, so it includes the steps' interaction at this spacing. The terraces' part is read from a straight line through the energies of relaxed flat slabs of 6 to 19 layers, whose single points have 1080 k-points, at as many Rh atoms for the area projected on the terrace. That fit, and the mean that gives the terrace's work function, weight the thicker slabs more. The dipole is the fall in the work function from the flat terrace's, times the face's area for each period of step and the vacuum's permittivity, and is positive with its positive end outward. Each slab was cut from the bulk crystal with a centre of inversion, so that its two faces are alike, and no atom is held. Lengths are in Å, and atoms are listed from the outermost in. Neighbours are those within 3.20 Å as cut. An atom's move and the mean change in its distances to them are from the slab as cut. Its d centre is the mean energy of its filled d states, relative to the Fermi level.", "known_errors": "This method missed our check against 13 measured step energies, some of which are free energies at high temperature. r²SCAN+rVV10's median error was 17% (PBEsol 11%, LDA 14%, RPBE 41%), within our mark of 20%, but only 61% of clearly different pairs came in the right order, where we asked for 80%. Its eight values on Cu, Ag, Pt and Pb were all within 20%, and two on TiN(100) within 31%. On Nb(110) it was five times the measured value, whose surface probably held oxygen. Its dipoles were 28% under the measured one on Cu(111), and 76% under on Pt(111). In PBEsol tests, steps' energies on Cu(111), Cu(100), Ru(0001), Mo(110) and Ir(111) stayed within ±1.5% in slabs 16 to 24 Å thick. Al's were up to 17% higher at 18 Å than at 24 Å with a denser k-mesh and wider smearing, and their dipoles were up to 3.5 times as large, or of the other sign. From 24 to 36 Å, four of Al's then stayed within ±3%, though their dipoles still moved by 10 to 28%. One on Ir(110) varied by ±9% from 18 to 30 Å, one on Pb(100) by ±10% from 18 to 24 Å, and one on Pb(111) by ±13% from 18 to 36 Å. On wide terraces of Cu and Ag, a k-mesh 1.7 times as dense each way moved them by 1 to 3%. Relaxing in each method moved those on Cu, Ru, Mo and TiN(100) by at most 0.5%. None of 13 steps found a lower structure when shaken in a cell twice as long.", "step_energy_meV_per_period": {"r²SCAN+rVV10": 332, "PBEsol": 324, "RPBE": 262, "LDA": 337}, "step_energy_meV_per_ang": {"r²SCAN+rVV10": 71.5, "PBEsol": 70.0, "RPBE": 55.5, "LDA": 73.3}, "changes_in_PBEsol's_energy_per_period_in_numerical_checks": {"a slab about 13 Å thick in place of 18": "+7 meV (2%)", "a k-mesh about 1.25 times as coarse each way": "+1 meV (0%)", "the two flat slabs of the nearest thicknesses in place of the line through all": "+0 meV (0%)"}, "trial_with_spin": "In r²SCAN+rVV10, on the relaxation's k-mesh and begun with 1 μB on each transition-metal atom, the thinner slab kept up to 0.71 μB on an atom, and changed in energy by -11 meV for each period of step, with its terrace and all that lies beneath.", "vicinal_face's_surface_energy_J_per_m2": {"r²SCAN+rVV10": 3.125, "PBEsol": 2.996, "RPBE": 2.24, "LDA": 3.211}, "vicinal_face's_work_function_eV": {"r²SCAN+rVV10": 4.68, "PBEsol": 4.73, "RPBE": 4.45, "LDA": 5.0}, "step_dipole_debye_per_period": {"PBEsol": -0.021, "RPBE": -0.025, "LDA": -0.019}, "change_in_PBEsol's_dipole_on_the_thinner_slab": "-0.011 debye (52%)", "in_PBEsol": {"missing_neighbours_per_period_beyond_the_terraces'": 1.0, "estimate_from_the_terrace's_energy_and_square_roots_of_neighbour_counts_meV_per_period": 314, "fall_in_the_step's_energy_by_relaxation_meV_per_period": -5, "slab": {"face": "(5 3 -1)", "atoms": {"Rh": 27}, "thickness_in_the_terrace's_layers": 13.5, "cell_ang": [[4.622, 0.0, 0.0], [0.77, 4.558, 0.0], [0.0, 0.0, 28.6]], "upper_face's_atoms_that_lack_neighbours": ["Rh at 2.28 4.27 22.43; 6 neighbours; moved by -0.03 -0.03 -0.16; bonds -2.9%; d centre -2.22 eV", "Rh at 0.78 2.19 21.87; 8 neighbours; moved by +0.01 -0.02 -0.08; bonds -1.4%; d centre -2.50 eV", "Rh at 3.84 0.12 21.34; 10 neighbours; moved by -0.01 -0.01 +0.02; bonds -0.4%; d centre -2.74 eV", "Rh at 3.09 2.57 20.68; 11 neighbours; moved by +0.01 -0.03 +0.00; bonds -0.5%; d centre -2.97 eV"]}}, "terrace's_surface_energy_J_per_m2": {"r²SCAN+rVV10": 3.007, "PBEsol": 2.876, "RPBE": 2.143, "LDA": 3.087}, "terrace's_work_function_eV": {"r²SCAN+rVV10": 4.63, "PBEsol": 4.69, "RPBE": 4.4, "LDA": 4.96}, "bulk_lattices_ang": {"r²SCAN+rVV10": {"a": 3.795}, "PBEsol": {"a": 3.774}, "RPBE": {"a": 3.848}, "LDA": {"a": 3.754}}, "doubts": ["Some of these results are doubtful; see the notes after them."], "notes_on_the_results": {"doubts": ["In r²SCAN+rVV10, spin lowers the thinner slab by 11 meV for each period of step, so that method's values, which are without spin, aren't of its lowest state. The other methods weren't tried with spin.", "The thinner slab moves PBEsol's dipole of -0.021 debye by 0.011, so the dipoles are only rough."]}, "run_times": ["r²SCAN+rVV10 fit of a bulk lattice, in VASP (1 atoms): 94 s on 16 vCPUs (AMD EPYC).", "PBEsol fit of a bulk lattice, in VASP (1 atoms): 28 s on 16 vCPUs (Intel Xeon).", "RPBE fit of a bulk lattice, in VASP (1 atoms): 28 s on 16 vCPUs (AMD EPYC).", "LDA fit of a bulk lattice, in VASP (1 atoms): 46 s on 16 vCPUs (AMD EPYC).", "PBEsol relaxation of a slab, in VASP, 16 runs (6 to 27 atoms): 149 to 2,265 s each on 16 vCPUs (AMD EPYC, Intel Xeon).", "r²SCAN+rVV10 single point of a slab, in VASP, 17 runs (6 to 27 atoms): 203 to 4,604 s each on 16 vCPUs (AMD EPYC, Intel Xeon).", "PBEsol single point of a slab, in VASP, 17 runs (6 to 27 atoms): 206 to 2,287 s each on 16 vCPUs (AMD EPYC, Intel Xeon).", "RPBE single point of a slab, in VASP, 15 runs (6 to 27 atoms): 170 to 1,682 s each on 16 vCPUs (AMD EPYC).", "LDA single point of a slab, in VASP, 15 runs (6 to 27 atoms): 179 to 2,414 s each on 16 vCPUs (AMD EPYC, Intel Xeon)."]}